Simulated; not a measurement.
{"formula": "K3(B12H12)Br", "space_group": "R-3m", "property": "elastic stiffness", "method": {"name": "r²SCAN, from the stresses under strains of about 1% with the atoms relaxed, at 0 K", "program": "dft", "known_error": "In our tests of r²SCAN on semiconductors and insulators without moments, the bulk modulus was typically 6% from the measured one (167 crystals), and the shear modulus 4%, mostly too high (57)."}, "notes": ["The constants are the independent ones, in Voigt's notation, with x along a and y in the plane of a and b.", "The first three moduli are a polycrystal's, as Hill's means of Reuss's and Voigt's bounds, and they give the sound speeds and the Debye temperature. The hydrostatic bulk modulus is a single crystal's, in the limit of zero pressure. The minimum conductivity is Cahill's estimate of what vibrations alone would carry in the same solid fully disordered, at high temperature, and isn't the crystal's.", "An elastically stable crystal can still have unstable vibrations.", "The remaining notes are on the crystal's structure and ground state.", "The gap in r²SCAN is typically 20 to 30% too narrow, by our tests."], "structure": {"cell": {"a": 9.975, "c": 11.077}, "sites": [["K", "9d", 0.5, 0, 0.5], ["B", "18h", 0.0591, 0.9409, 0.379], ["B", "18h", 0.0959, 0.9041, 0.5289], ["H", "18h", 0.1006, 0.8994, 0.293], ["H", "18h", 0.1638, 0.8362, 0.5513], ["Br", "3a", 0, 0, 0]], "relaxed_in": "r²SCAN", "starting_structure": "a calculated one from the Materials Project"}, "values": {"bulk_modulus_GPa": 18.2, "shear_modulus_GPa": 11.1, "young_modulus_GPa": 27.6, "poisson_ratio": 0.25, "elastically_stable": true, "elastic_constants_GPa": {"C11": 31.5, "C12": 12.9, "C13": 11.8, "C33": 28.2, "C44": 15.5, "C14": 2.9}, "density_g_per_cm3": 1.77, "hydrostatic_bulk_modulus_GPa": 18.2, "bulk_modulus_bounds_GPa": [18.2, 18.2], "shear_modulus_bounds_GPa": [10.5, 11.7], "universal_anisotropy_index": 0.59, "bulk_over_shear_modulus": 1.64, "young_moduli_along_x_y_z_GPa": [23.2, 23.2, 21.9], "linear_compressibilities_along_x_y_z_per_TPa": [16.8, 16.8, 21.4], "longitudinal_sound_speed_km_per_s": 4.32, "transverse_sound_speed_km_per_s": 2.5, "mean_sound_speed_km_per_s": 2.78, "debye_temperature_K": 368, "minimum_lattice_thermal_conductivity_W_per_m_K": 1.0}, "ground_state": {"method": "r²SCAN", "program": "dft", "energy_above_hull_meV_per_atom": 4, "magnetic_order": "none"}, "run_times": {"this_property": ["r²SCAN relaxation in a fixed cell for the elastic constants, 5 runs (28 atoms, 54 k-points): from 6 s (4 steps) to 15 s (5 steps) on 16 vCPUs, summing to 50 s."]}}